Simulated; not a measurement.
{"formula": "NiGe", "space_group": "Pnma", "property": "dilute substitutional solute", "of": {"solute": "Sb"}, "method": {"name": "r²SCAN supercell, relaxed in a fixed cell and corrected for its strain", "program": "dft", "known_error": "In pure non-magnetic metals, plain r²SCAN missed 22 measured heats of solution by 0.13 eV on average and up to 0.5, 32 changes of volume by 0.6 Å³ and up to 3.8, with transition metals' the worst, and 18 bindings with a vacancy by 0.07 eV and up to 0.2, and all three heats at saturation were 0.3 to 0.7 eV too high; no compound was checked."}, "notes": ["One atom of Sb took the place of one of Ge or Ni in a supercell of 64 atoms that repeats every 10.5 Å, and the atoms were relaxed in the fixed cell. Each of two unlike sites was calculated.", "No site between the atoms was calculated. Each relaxation kept its starting symmetry, so a lower form with less would have been missed. Zero-point motion and the entropy of vibrations are left out."], "values": {"replaces": "Ge", "heat_of_solution_from_its_element_eV": 0.4, "chemical_potential_of_the_replaced_atom_for_that_heat_from_its_element_eV": -0.23, "heat_of_solution_at_saturation_eV": 0.61, "change_of_volume_Å3_per_solute_atom": 7.6}, "structure": {"cell": {"a": 5.317, "b": 3.443, "c": 5.807}, "sites": [["Ni", "4c", 0.0049, 0.25, 0.1924], ["Ge", "4c", 0.1906, 0.25, 0.5857]], "relaxed_in": "r²SCAN", "starting_structure": "a measured one from the Crystallography Open Database"}, "ground_state": {"method": "r²SCAN", "program": "dft", "energy_above_hull_meV_per_atom": 0, "magnetic_order": "none"}, "notes_on_the_results": {"notes": ["Its heat of solution on Ge is 0.40 eV, counted from rhombohedral Sb (space group R-3m). That is for the growth of the host that favours the solute most, with a chemical potential, counted from the element at 0 K, of −0.23 eV for Ge, in equilibrium with solid Ni₃Ge₂ (structure by analogy). It would be 3.27 eV on Ni, in the growth that favours each. At saturation the heat on Ge is 0.61 eV, with chemical potentials, counted from the elements at 0 K, of −0.21 eV for Sb and −0.23 eV for Ge, in equilibrium with solid NiSb from the Materials Project. The higher that is, the less dissolves.", "Relaxing moves the nearest atoms: 6 Ni by 0.09 Å outwards on average. By the cell's stress and the host's bulk modulus, each atom of Sb would swell the crystal by 7.6 Å³, or 57% of a mean atom's volume. For the fixed cell's strain, 0.02 eV has been taken off its energy there. No moment was put on the solute."]}, "run_times": {"this_property": ["Choice of a supercell: 3 s on 16 vCPUs (Intel Xeon).", "r²SCAN single point, 7 runs: from 8 s (8 atoms, 1,536 k-points) to 5.9 min (64 atoms, 3×3×3 k-mesh, spin-polarised) on 16 vCPUs (AMD EPYC), summing to 17 min.", "r²SCAN relaxation in a fixed cell, 4 runs (64 atoms, 3×3×3 k-mesh): from 73 s (4 steps) to 1.8 min (6 steps) on 16 vCPUs (AMD EPYC), summing to 5.9 min.", "Together these used 6.2 vCPU-hours.", "Its runs, timed or not, include those on the perfect crystal, but not any shared ones behind its elements' energies and its competing phases."]}}